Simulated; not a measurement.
{"material": "amorphous SiO₂/largely crystalline HfO₂ with an oxide layer of 50% Al and 50% Ca", "family": "dipole layers between amorphous silica and largely crystalline hafnia", "design": {"dopant": "Ca", "codopant": "Al", "share": 50}, "added_cations_1e14_per_cm2": {"Al": 3.63, "Ca": 3.63}, "method": "Learned potentials made this structure. NEP89 quenched the two films, and PET-MAD relaxed them, and then, with every mass set to 25 u, melted the middle of the stack at 5000 K, held it at 3200 K for 4.5 ps, cooled it to 1400 K in 9 ps and then to 100 K, and relaxed it. r²SCAN at 500 eV (PAW, Γ point, dipole correction) then relaxed it for up to 12 steps, towards 0.12 eV/Å. Atoms tagged 0 stayed where the potentials put them, and those tagged 2 moved as one body. The undoped stacks' and crystalline oxides' values were calculated beforehand in the DFT code, with the same PAW files. A threshold shift is the vacuum step of a blank, which is the same stack with a layer of HfO₂, less this stack's.", "check_against_measurements": "This method missed its check: for six elements, differences between mean shifts were 0.32 V off, where 0.25 was allowed and predicting no change gives 0.44. That supports a large change's direction, and not its size. The other quantities are unchecked. Measured with Al alone, in other stacks: +40 mV for each 10¹⁴/cm² (Suarez-Segovia et al., IEEE Electron Device Letters), and +0.12 V for 0.56 nm of its oxide (Zheng et al., IEEE Transactions on Electron Devices, 2022). No measured shift was compared for Ca.", "limits": "There is no silicon channel, gate metal or fixed charge, and the layer was put at the interface by hand. The potentials have no explicit long-range electrostatics. PET-MAD's energies favour large dipoles more than r²SCAN's do, so it probably exaggerates differences between layers. The slab's free faces can set its gap. The melt's height is fixed by an assumed volume for each oxide, which the added thickness mostly repeats.", "note": "This is one small glass. Its step scatters from glass to glass by 0.6 to 1.2 V, depending on the layer, so only the mean of many is a prediction. A state's shares are as the DFT code divides it among the atoms, and another division would give other shares.", "zero_of_the_shifts": "The blank only adds HfO₂ to HfO₂, which should shift nothing, yet its vacuum step lies 0.26 ± 0.05 V from that of the stack with no layer, for an unknown cause. So the zero of these shifts is unsure by about that much, and those from the blank were mostly more negative than the measured ones.", "threshold_shift_of_all_cells_V": {"mean": -0.407, "standard_error": 0.08, "cells": 128, "mean_from_the_stack_with_no_layer": -0.143}, "r2SCAN": {"vacuum_step_hafnia_less_silica_eV": -1.116, "slab_gap_eV": 4.081, "highest_filled_state_shares": {"O": 0.94, "Si": 0.02, "Hf": 0.03, "Ca": 0.0, "Al": 0.02}, "lowest_empty_state_shares": {"O": 0.39, "Si": 0.0, "Hf": 0.61, "Ca": 0.0, "Al": 0.0}, "threshold_shift_V": -0.742, "largest_force_left_eV_per_angstrom": 0.06, "dopants": {"Al": {"effective_coordination_number": 4.03, "oxygen_bond_angstrom": 1.787, "share_of_its_oxygens_on_Si": 0.4, "share_of_its_oxygens_on_Hf": 0.53}, "Ca": {"effective_coordination_number": 4.85, "oxygen_bond_angstrom": 2.327, "share_of_its_oxygens_on_Si": 0.81, "share_of_its_oxygens_on_Hf": 0.12}}, "Si_O_Si_bridges": 42, "oxygens_on_one_Si": 12, "O_O_bonds": 0}, "structure_from_the_learned_potentials": {"cell_angstrom": [10.5, 10.5, 29.0], "elements": "O O Si O Si O O O O O Si Si O O O O O O O Si O O Si O O O O O Si O O O O Si O Si O Si O O Si O O O Si O O O Si O Si Si Si Si Si O O O O O O O O O Si Si Si Si O Si O Si Hf O O O Hf Hf O O O O O O Hf Hf O O O O O O O O O O O O O O O Hf Hf O O Hf Hf O O Hf Hf O O O Hf O O Hf Hf Hf O Hf O O O O O Hf O O Hf Hf O Hf O O O O Hf Hf O O Hf Hf Ca Ca O O Al O Al Ca Ca O Al O O O Al O O O", "tags": "000100110111100000111011001101010000010101100100101111111100111110000000112212212121222121111221222222112111122221221122112121122211211112121112111111111111111111", "positions_angstrom": [[3.497, 2.172, 6.476], [4.709, 10.22, 8.804], [0.591, 2.062, 8.838], [7.488, 2.596, 9.443], [2.102, 1.363, 6.487], [1.678, 7.81, 5.379], [0.748, 2.259, 10.402], [3.124, 0.332, 13.536], [9.574, 1.588, 8.495], [8.705, 0.482, 10.723], [6.067, 3.309, 9.395], [8.652, 2.45, 13.592], [5.748, 3.778, 10.892], [1.025, 2.388, 5.821], [9.637, 4.157, 6.57], [4.038, 8.484, 6.031], [7.383, 0.137, 8.446], [5.687, 0.768, 6.636], [4.459, 8.851, 10.844], [5.802, 3.48, 12.532], [9.689, 6.705, 10.942], [10.448, 8.305, 9.112], [4.635, 10.478, 10.4], [7.298, 3.035, 12.907], [1.365, 6.654, 7.759], [8.922, 6.267, 8.19], [7.723, 7.876, 9.799], [2.313, 7.798, 10.058], [2.509, 8.99, 6.137], [9.254, 6.371, 13.494], [2.26, 10.498, 5.611], [3.373, 0.804, 11.024], [4.19, 7.248, 8.407], [8.236, 1.189, 9.314], [9.948, 6.637, 5.844], [6.011, 10.142, 7.778], [7.526, 5.428, 6.15], [3.933, 7.464, 10.006], [5.747, 3.474, 6.551], [2.876, 10.063, 17.942], [4.978, 2.168, 7.091], [0.78, 7.951, 13.014], [2.094, 2.53, 12.58], [4.911, 2.234, 8.734], [9.001, 5.64, 6.698], [9.076, 8.937, 12.31], [5.216, 6.1, 6.511], [1.629, 1.094, 8.035], [0.666, 2.098, 11.992], [0.963, 3.523, 8.198], [5.741, 6.458, 13.635], [9.18, 7.319, 9.466], [4.199, 8.021, 15.324], [3.378, 1.535, 12.51], [9.886, 7.403, 12.446], [4.491, 6.254, 10.791], [5.505, 4.9, 13.199], [0.41, 0.479, 12.239], [6.573, 4.87, 8.604], [2.074, 9.091, 7.689], [8.578, 0.802, 13.365], [5.971, 0.514, 11.02], [9.931, 2.897, 12.647], [4.681, 2.399, 12.87], [9.356, 0.028, 12.16], [6.244, 4.941, 6.997], [4.938, 7.596, 7.039], [1.471, 7.997, 8.685], [6.199, 8.6, 7.311], [1.042, 6.544, 6.16], [1.518, 5.007, 5.876], [0.704, 3.779, 6.596], [9.682, 8.886, 19.525], [2.676, 2.101, 17.97], [6.343, 6.333, 21.806], [9.843, 3.81, 21.616], [6.443, 3.701, 19.416], [8.093, 5.218, 22.098], [8.088, 9.097, 23.552], [8.091, 10.238, 19.951], [6.343, 3.808, 21.614], [8.164, 4.971, 19.916], [2.842, 6.332, 21.808], [5.5, 8.972, 15.452], [4.592, 5.218, 22.098], [1.091, 10.47, 22.084], [8.096, 6.658, 23.618], [9.854, 2.174, 17.716], [9.842, 1.089, 21.798], [1.037, 2.236, 19.753], [10.031, 7.222, 18.484], [4.251, 1.038, 16.028], [4.83, 2.52, 19.18], [4.59, 9.098, 23.556], [4.592, 6.657, 23.621], [2.308, 7.238, 18.693], [6.34, 9.061, 21.603], [4.59, 3.844, 23.567], [9.842, 6.335, 21.796], [4.59, 1.402, 23.613], [9.843, 9.064, 21.601], [6.343, 7.807, 23.189], [4.324, 6.139, 18.272], [4.608, 10.226, 19.921], [2.842, 9.058, 21.602], [8.11, 6.273, 18.307], [9.962, 3.441, 19.583], [1.086, 4.857, 19.908], [8.693, 8.152, 15.556], [1.091, 5.218, 22.097], [9.843, 7.806, 23.183], [1.093, 3.844, 23.569], [1.092, 1.401, 23.615], [0.428, 6.54, 15.982], [2.842, 7.807, 23.189], [2.841, 1.085, 21.797], [9.911, 4.6, 17.918], [4.429, 0.935, 17.928], [9.842, 2.551, 23.196], [6.342, 2.551, 23.194], [8.858, 2.893, 15.098], [1.059, 0.858, 17.987], [8.091, 3.844, 23.571], [7.354, 2.925, 17.583], [2.84, 3.808, 21.613], [1.07, 9.892, 19.828], [2.779, 4.801, 17.879], [4.59, 10.469, 22.082], [1.087, 6.657, 23.618], [6.342, 1.085, 21.8], [8.158, 1.1, 18.323], [2.804, 3.495, 19.456], [8.092, 1.402, 23.617], [2.974, 8.9, 19.53], [9.702, 10.157, 17.954], [4.456, 4.89, 19.992], [4.742, 7.741, 19.43], [1.091, 9.097, 23.555], [1.006, 5.95, 17.799], [8.092, 10.472, 22.083], [6.393, 0.106, 18.008], [8.142, 2.37, 19.879], [6.384, 8.976, 19.373], [2.842, 2.551, 23.192], [6.921, 9.098, 11.507], [6.688, 6.008, 10.712], [1.287, 0.451, 16.004], [6.54, 7.228, 12.494], [6.952, 8.055, 15.86], [4.061, 6.972, 16.52], [9.242, 6.476, 15.239], [2.778, 8.637, 12.666], [0.408, 8.844, 15.372], [6.912, 7.866, 17.634], [2.918, 0.219, 15.308], [6.216, 5.329, 18.203], [4.257, 7.216, 13.858], [2.836, 8.91, 15.161], [8.764, 3.653, 16.675], [8.373, 5.408, 16.342], [6.489, 6.566, 15.031], [7.969, 7.723, 19.838]]}, "structure_after_r2SCAN": {"cell_angstrom": [10.5, 10.5, 29.0], "elements": "O O Si O Si O O O O O Si Si O O O O O O O Si O O Si O O O O O Si O O O O Si O Si O Si O O Si O O O Si O O O Si O Si Si Si Si Si O O O O O O O O O Si Si Si Si O Si O Si Hf O O O Hf Hf O O O O O O Hf Hf O O O O O O O O O O O O O O O Hf Hf O O Hf Hf O O Hf Hf O O O Hf O O Hf Hf Hf O Hf O O O O O Hf O O Hf Hf O Hf O O O O Hf Hf O O Hf Hf Ca Ca O O Al O Al Ca Ca O Al O O O Al O O O", "tags": "000100110111100000111011001101010000010101100100101111111100111110000000112212212121222121111221222222112111122221221122112121122211211112121112111111111111111111", "positions_angstrom": [[3.497, 2.172, 6.476], [4.709, 10.22, 8.804], [0.591, 2.062, 8.838], [7.49, 2.595, 9.454], [2.102, 1.363, 6.487], [1.678, 7.81, 5.379], [0.774, 2.236, 10.403], [3.114, 0.166, 13.518], [9.574, 1.588, 8.495], [8.714, 0.423, 10.69], [6.063, 3.295, 9.383], [8.621, 2.265, 13.546], [5.719, 3.711, 10.884], [1.025, 2.388, 5.821], [9.637, 4.157, 6.57], [4.038, 8.484, 6.031], [7.383, 0.137, 8.446], [5.687, 0.768, 6.636], [4.479, 8.803, 10.838], [5.787, 3.341, 12.505], [9.724, 6.615, 10.908], [10.448, 8.305, 9.112], [4.642, 10.43, 10.405], [7.278, 2.873, 12.87], [1.365, 6.654, 7.759], [8.922, 6.267, 8.19], [7.734, 7.842, 9.849], [2.319, 7.777, 10.052], [2.509, 8.99, 6.137], [9.248, 6.213, 13.455], [2.26, 10.498, 5.611], [3.369, 0.74, 11.016], [4.19, 7.248, 8.407], [8.236, 1.189, 9.314], [9.948, 6.637, 5.844], [6.011, 10.142, 7.778], [7.526, 5.428, 6.15], [3.937, 7.432, 10.0], [5.747, 3.474, 6.551], [2.841, 9.69, 17.912], [4.978, 2.168, 7.091], [0.775, 7.806, 13.04], [2.07, 2.398, 12.629], [4.911, 2.234, 8.734], [9.001, 5.64, 6.698], [9.111, 8.812, 12.246], [5.216, 6.1, 6.511], [1.629, 1.094, 8.035], [0.664, 1.994, 11.978], [0.963, 3.523, 8.198], [5.749, 6.303, 13.626], [9.19, 7.298, 9.475], [4.184, 7.786, 15.344], [3.354, 1.405, 12.528], [9.891, 7.27, 12.432], [4.481, 6.213, 10.782], [5.51, 4.765, 13.159], [0.428, 0.366, 12.167], [6.573, 4.87, 8.604], [2.074, 9.091, 7.689], [8.562, 0.625, 13.301], [5.976, 0.461, 11.028], [9.897, 2.751, 12.622], [4.659, 2.276, 12.873], [9.383, -0.098, 12.092], [6.244, 4.941, 6.997], [4.938, 7.596, 7.039], [1.471, 7.997, 8.685], [6.199, 8.6, 7.311], [1.042, 6.544, 6.16], [1.518, 5.007, 5.876], [0.704, 3.779, 6.596], [9.653, 8.511, 19.5], [2.648, 1.733, 17.98], [6.304, 5.918, 21.778], [9.804, 3.395, 21.588], [6.411, 3.327, 19.383], [8.053, 4.802, 22.07], [8.049, 8.681, 23.524], [8.066, 9.857, 19.91], [6.303, 3.393, 21.586], [8.144, 4.58, 19.882], [2.803, 5.917, 21.779], [5.498, 8.715, 15.502], [4.552, 4.803, 22.07], [1.052, 10.055, 22.056], [8.056, 6.242, 23.59], [9.82, 1.799, 17.696], [9.802, 0.674, 21.77], [0.982, 1.857, 19.732], [10.003, 6.832, 18.494], [4.232, 0.754, 16.026], [4.807, 2.15, 19.161], [4.55, 8.682, 23.528], [4.553, 6.242, 23.593], [2.281, 6.859, 18.669], [6.3, 8.646, 21.574], [4.551, 3.428, 23.539], [9.803, 5.92, 21.768], [4.551, 0.987, 23.584], [9.803, 8.648, 21.572], [6.304, 7.392, 23.16], [4.287, 5.781, 18.231], [4.57, 9.844, 19.893], [2.803, 8.643, 21.574], [8.061, 5.926, 18.306], [9.912, 3.066, 19.548], [1.043, 4.477, 19.871], [8.678, 7.89, 15.565], [1.052, 4.803, 22.069], [9.803, 7.39, 23.155], [1.054, 3.429, 23.541], [1.052, 0.986, 23.586], [0.397, 6.243, 15.97], [2.803, 7.392, 23.161], [2.802, 0.669, 21.768], [9.898, 4.219, 17.86], [4.395, 0.569, 17.92], [9.803, 2.136, 23.168], [6.302, 2.135, 23.166], [8.841, 2.645, 15.062], [1.028, 0.507, 17.996], [8.051, 3.428, 23.542], [7.345, 2.595, 17.56], [2.801, 3.393, 21.585], [1.035, 9.511, 19.81], [2.747, 4.436, 17.834], [4.551, 10.053, 22.054], [1.048, 6.241, 23.59], [6.302, 0.67, 21.772], [8.132, 0.73, 18.285], [2.766, 3.142, 19.427], [8.052, 0.986, 23.588], [2.94, 8.521, 19.5], [9.685, 9.774, 17.92], [4.404, 4.52, 19.954], [4.71, 7.372, 19.388], [1.051, 8.681, 23.526], [0.972, 5.588, 17.765], [8.052, 10.056, 22.055], [6.362, -0.246, 17.988], [8.095, 1.977, 19.852], [6.349, 8.616, 19.357], [2.802, 2.135, 23.164], [6.903, 9.05, 11.588], [6.694, 5.953, 10.726], [1.266, 0.176, 15.994], [6.542, 7.134, 12.521], [6.946, 7.786, 15.88], [4.023, 6.701, 16.506], [9.215, 6.215, 15.216], [2.793, 8.435, 12.67], [0.399, 8.57, 15.413], [6.884, 7.53, 17.63], [2.887, -0.009, 15.283], [6.183, 4.974, 18.186], [4.26, 7.016, 13.863], [2.839, 8.688, 15.13], [8.726, 3.354, 16.646], [8.358, 5.126, 16.318], [6.503, 6.322, 15.02], [7.931, 7.345, 19.826]]}, "run_times": ["melt and quench of 2 cells with the learned potential PET-MAD, 64 runs (162 atoms): 1,917 to 4,628 s each on 4 vCPUs (AMD EPYC, Intel Xeon).", "r²SCAN relaxation, 128 runs (162 atoms): 103 to 1,247 s each on 16 vCPUs (AMD EPYC, Intel Xeon).", "HSE06 single point, 4 runs (162 atoms): 404 to 486 s each on 16 vCPUs (AMD EPYC)."]}